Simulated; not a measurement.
{"formula": "Ca4YAg5", "space_group": "P4/mmm", "property": "plasma frequency and Fermi velocity", "method": {"name": "r²SCAN", "program": "The DFT code and BoltzTraP2 26.3.1", "known_error": "In our tests on 28 metals, its plasma frequencies missed the measured ones by 13% in the median and were mostly too high, most of all in the magnets Fe and FeSn, at 1.7 and 2.6 times the measured."}, "notes": ["BoltzTraP2 interpolated the bands from 1368 irreducible k-points. The sums over the Fermi surface are at 300 K, without spin–orbit coupling. The plasma frequency is Drude's, unscreened. All electrons are taken to have one mean free path λ, which isn't calculated. Correlations that make electrons heavier are left out."], "values": {"plasma_frequency_eV": 5.32, "rms_fermi_velocity_1e5_m_per_s": 5.9, "resistivity_times_mean_free_path_1e-16_ohm_m2": 11.3, "lowest_plasma_frequency_eV": 4.88, "highest_plasma_frequency_eV": 5.53, "resistivity_times_mean_free_path_along_best_axis_1e-16_ohm_m2": 10.4, "resistivity_times_mean_free_path_along_worst_axis_1e-16_ohm_m2": 13.5}, "structure": {"cell": {"a": 3.666, "c": 18.446}, "sites": [["Ca", "2g", 0, 0, 0.1981], ["Ca", "2g", 0, 0, 0.3998], ["Y", "1a", 0, 0, 0], ["Ag", "1d", 0.5, 0.5, 0.5], ["Ag", "2h", 0.5, 0.5, 0.0913], ["Ag", "2h", 0.5, 0.5, 0.3004]], "relaxed_in": "r²SCAN", "starting_structure": "a calculated one from the Alexandria database"}, "ground_state": {"method": "r²SCAN", "program": "dft", "energy_above_hull_meV_per_atom": 25, "magnetic_order": "none"}, "notes_on_the_results": {"notes": ["The plasma frequency is 5.53 eV in the ab plane and 4.88 along c, with a root mean square of 5.32. On their own k-mesh, these sums have 0.77 states per eV and atom at the Fermi level.", "The resistivity times λ is 10.4 × 10⁻¹⁶ Ω m² in the ab plane and 13.5 along c, with a harmonic mean of 11.3."]}, "run_times": {"this_property": ["r²SCAN single point with band energies (10 atoms, 256 k-points, bands at 45 k-points): 25 s on 4 vCPUs (AMD EPYC).", "r²SCAN single point with band energies, 9 runs (10 atoms, 256 k-points): from 14 s (bands at 240 k-points) to 23 s (bands at 684 k-points) on 16 vCPUs (AMD EPYC), summing to 2.7 min.", "BoltzTraP2, band interpolation and Boltzmann transport, 5 runs (10 atoms, 10 bands): from 8 s (45 irreducible k-points) to 22 s (1,368 irreducible k-points) on 4 vCPUs (AMD EPYC), summing to 57 s.", "Together these used 49 vCPU-minutes."]}}